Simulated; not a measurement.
{"series": "Ru in conducting carbides, on a metal's site", "what_changes": "the host", "about": "These values are gathered from the members' own records, and the series may have further members that aren't given here. A pair of members is compared in the methods that have both. The methods disagree on it if two put it in opposite orders, each by more than any stated margin, and it's otherwise too close to tell if one is within that margin. Signs are counted likewise. A percentage is null where the mean size is within the margin. Agreement between methods doesn't show that they're right.", "quantities": [{"quantity": "the solution energy from the guest's element, with the replaced atom going to its own pure element, in eV", "methods_and_checks": [{"for": ["TiC (Ti site)", "Ti₂AlC (Al site)", "Ti₂AlC (Ti site)", "Ti₃SiC₂ (Ti site)", "V₂AlC (Al site)", "V₂AlC (V site)", "ZrC (Zr site)", "NbC (Nb site)", "Mo₂C (Mo site)", "hexagonal MoC (Mo site)", "HfC (Hf site)", "TaC (Ta site)", "Ta₂AlC (Al site)", "Ta₂AlC (Ta site)", "Ta₂C (Ta site)", "WC (W site)", "W₂C (W site)"], "about": "Calculated in the DFT code at 0 K, at r²SCAN's structures, which began from a learned potential's search. The other methods are single points. These solution energies haven't been checked against measurements."}, {"for": ["VC (V site)"], "about": "The other methods are single points. These solution energies haven't been checked against measurements."}], "members": [{"member": "TiC (Ti site)", "r²SCAN": 3.37, "PBEsol": 3.14, "RPBE": 3.09, "optB86b-vdW": 3.22}, {"member": "Ti₂AlC (Al site)", "r²SCAN": 1.34, "PBEsol": 1.49, "RPBE": 1.33, "optB86b-vdW": 1.39}, {"member": "Ti₂AlC (Ti site)", "r²SCAN": 1.27, "PBEsol": 1.1, "RPBE": 1.13, "optB86b-vdW": 1.15}, {"member": "Ti₃SiC₂ (Ti site)", "r²SCAN": 1.99, "PBEsol": 1.9, "RPBE": 1.85, "optB86b-vdW": 1.96}, {"member": "VC (V site)"}, {"member": "V₂AlC (Al site)", "r²SCAN": 0.66, "PBEsol": 0.69, "RPBE": 0.56, "optB86b-vdW": 0.66}, {"member": "V₂AlC (V site)", "r²SCAN": 1.17, "RPBE": 1.09, "optB86b-vdW": 1.14}, {"member": "ZrC (Zr site)", "r²SCAN": 4.39, "PBEsol": 4.18, "RPBE": 4.07, "optB86b-vdW": 4.2}, {"member": "NbC (Nb site)", "note": "Its own record lists a doubt.", "r²SCAN": 3.2, "PBEsol": 3.27, "RPBE": 3.12, "optB86b-vdW": 3.22}, {"member": "Mo₂C (Mo site)", "r²SCAN": 0.83, "PBEsol": 0.89, "RPBE": 0.82, "optB86b-vdW": 0.86}, {"member": "hexagonal MoC (Mo site)", "r²SCAN": 0.97, "PBEsol": 0.93, "RPBE": 0.94, "optB86b-vdW": 0.98}, {"member": "HfC (Hf site)", "r²SCAN": 4.35, "PBEsol": 4.17, "RPBE": 4.05, "optB86b-vdW": 4.17}, {"member": "TaC (Ta site)", "r²SCAN": 3.15, "PBEsol": 3.3, "RPBE": 3.11, "optB86b-vdW": 3.21}, {"member": "Ta₂AlC (Al site)", "r²SCAN": 0.97, "PBEsol": 1.01, "RPBE": 0.79, "optB86b-vdW": 0.96}, {"member": "Ta₂AlC (Ta site)", "r²SCAN": 1.61, "PBEsol": 1.59, "RPBE": 1.48, "optB86b-vdW": 1.55}, {"member": "Ta₂C (Ta site)", "r²SCAN": 1.86, "PBEsol": 1.59, "RPBE": 1.62, "optB86b-vdW": 1.63}, {"member": "WC (W site)", "PBEsol": 1.18, "RPBE": 1.15, "optB86b-vdW": 1.22}, {"member": "W₂C (W site)", "r²SCAN": 0.56, "PBEsol": 0.68, "RPBE": 0.57, "optB86b-vdW": 0.65}]}, {"quantity": "the migration barrier of the guest and a vacancy as a pair, along the easiest direction, in eV", "methods_and_checks": [{"for": ["TiC (Ti site)", "Ti₂AlC (Al site)", "V₂AlC (Al site)", "ZrC (Zr site)", "NbC (Nb site)", "Mo₂C (Mo site)", "hexagonal MoC (Mo site)", "HfC (Hf site)", "TaC (Ta site)", "Ta₂AlC (Al site)", "Ta₂C (Ta site)", "WC (W site)", "W₂C (W site)"], "about": "Calculated in the DFT code at 0 K, at r²SCAN's structures, which began from a learned potential's search. The other methods are single points. In compounds, activation energies were on average 51% off the measured ones, and 9 of 10 were too high. That misses our mark for the values."}, {"for": ["VC (V site)"], "about": "The other methods are single points. In compounds, activation energies were on average 51% off the measured ones, and 9 of 10 were too high. That misses our mark for the values."}], "members": [{"member": "TiC (Ti site)", "note": "A host atom's hop limits the path, and atoms can take wrong sites well under its top. Cycles with two host atoms on wrong sites weren't tried, so the barrier is an upper bound. Its own record lists a doubt.", "r²SCAN": 5.16, "PBEsol": 5.46, "RPBE": 5.08, "optB86b-vdW": 5.08}, {"member": "Ti₂AlC (Al site)", "note": "Its own record lists a doubt.", "r²SCAN": 0.87, "PBEsol": 0.9, "RPBE": 0.84, "optB86b-vdW": 0.83}, {"member": "VC (V site)"}, {"member": "V₂AlC (Al site)", "r²SCAN": 1.13, "RPBE": 1.02, "optB86b-vdW": 1.03}, {"member": "ZrC (Zr site)", "note": "Its own record lists a doubt.", "r²SCAN": 4.0, "PBEsol": 3.97, "RPBE": 3.64, "optB86b-vdW": 4.01}, {"member": "NbC (Nb site)", "note": "Its own record lists a doubt.", "r²SCAN": 4.26, "PBEsol": 4.55, "RPBE": 4.12, "optB86b-vdW": 4.42}, {"member": "Mo₂C (Mo site)", "note": "Its own record lists a doubt.", "r²SCAN": 2.71, "PBEsol": 2.85, "RPBE": 2.64, "optB86b-vdW": 2.71}, {"member": "hexagonal MoC (Mo site)", "r²SCAN": 3.34, "PBEsol": 3.49, "RPBE": 3.24, "optB86b-vdW": 3.39}, {"member": "HfC (Hf site)", "note": "Its own record lists a doubt.", "r²SCAN": 4.55, "PBEsol": 4.38, "RPBE": 4.29, "optB86b-vdW": 4.35}, {"member": "TaC (Ta site)", "r²SCAN": 4.73, "PBEsol": 4.95, "RPBE": 4.54, "optB86b-vdW": 4.81}, {"member": "Ta₂AlC (Al site)", "note": "Its own record lists a doubt.", "r²SCAN": 1.06, "PBEsol": 0.95, "RPBE": 0.9, "optB86b-vdW": 0.93}, {"member": "Ta₂C (Ta site)", "note": "Its own record lists a doubt.", "PBEsol": 2.87, "RPBE": 2.84, "optB86b-vdW": 2.78}, {"member": "WC (W site)", "r²SCAN": 4.23, "PBEsol": 4.3, "RPBE": 4.01, "optB86b-vdW": 4.17}, {"member": "W₂C (W site)", "r²SCAN": 3.02, "PBEsol": 2.98, "RPBE": 2.94, "optB86b-vdW": 2.88}]}, {"quantity": "the activation energy at a fixed concentration of vacancies, in eV", "methods_and_checks": [{"for": ["TiC (Ti site)", "Ti₂AlC (Al site)", "V₂AlC (Al site)", "ZrC (Zr site)", "NbC (Nb site)", "Mo₂C (Mo site)", "hexagonal MoC (Mo site)", "HfC (Hf site)", "TaC (Ta site)", "Ta₂AlC (Al site)", "Ta₂C (Ta site)", "WC (W site)", "W₂C (W site)"], "about": "Calculated in the DFT code at 0 K, at r²SCAN's structures, which began from a learned potential's search. The other methods are single points. In compounds, activation energies were on average 51% off the measured ones, and 9 of 10 were too high. That misses our mark for the values."}, {"for": ["VC (V site)"], "about": "The other methods are single points. In compounds, activation energies were on average 51% off the measured ones, and 9 of 10 were too high. That misses our mark for the values."}], "members": [{"member": "TiC (Ti site)", "note": "A host atom's hop limits the path, and atoms can take wrong sites well under its top. Cycles with two host atoms on wrong sites weren't tried, so the barrier is an upper bound. Its own record lists a doubt.", "r²SCAN": 4.5, "PBEsol": 4.76, "RPBE": 4.39, "optB86b-vdW": 4.38}, {"member": "Ti₂AlC (Al site)", "note": "Its own record lists a doubt.", "r²SCAN": 0.6, "PBEsol": 0.58, "RPBE": 0.55, "optB86b-vdW": 0.56}, {"member": "VC (V site)"}, {"member": "V₂AlC (Al site)", "r²SCAN": 1.17, "PBEsol": 1.17, "RPBE": 1.09, "optB86b-vdW": 1.09}, {"member": "ZrC (Zr site)", "note": "Its own record lists a doubt.", "r²SCAN": 2.84}, {"member": "NbC (Nb site)", "note": "Its own record lists a doubt.", "r²SCAN": 4.03, "PBEsol": 4.36, "RPBE": 3.92, "optB86b-vdW": 4.23}, {"member": "Mo₂C (Mo site)", "note": "Its own record lists a doubt.", "r²SCAN": 2.32, "PBEsol": 2.48, "RPBE": 2.27, "optB86b-vdW": 2.35}, {"member": "hexagonal MoC (Mo site)", "r²SCAN": 3.04, "PBEsol": 3.22, "RPBE": 2.95, "optB86b-vdW": 3.11}, {"member": "HfC (Hf site)", "note": "Its own record lists a doubt.", "r²SCAN": 3.44, "RPBE": 3.16, "optB86b-vdW": 3.21}, {"member": "TaC (Ta site)", "r²SCAN": 4.48, "PBEsol": 4.72, "RPBE": 4.3, "optB86b-vdW": 4.58}, {"member": "Ta₂AlC (Al site)", "note": "Its own record lists a doubt.", "r²SCAN": 1.03, "PBEsol": 0.98, "RPBE": 0.96, "optB86b-vdW": 0.95}, {"member": "Ta₂C (Ta site)", "note": "Its own record lists a doubt.", "r²SCAN": 2.7, "PBEsol": 2.52, "RPBE": 2.42, "optB86b-vdW": 2.4}, {"member": "WC (W site)", "r²SCAN": 3.85, "PBEsol": 3.93, "RPBE": 3.65, "optB86b-vdW": 3.79}, {"member": "W₂C (W site)", "r²SCAN": 2.6, "PBEsol": 2.6, "RPBE": 2.57, "optB86b-vdW": 2.52}]}, {"quantity": "the binding energy of the lowest pair of the guest and a vacancy, positive where they attract, in eV", "methods_and_checks": [{"for": ["TiC (Ti site)", "Ti₂AlC (Al site)", "V₂AlC (Al site)", "ZrC (Zr site)", "NbC (Nb site)", "Mo₂C (Mo site)", "hexagonal MoC (Mo site)", "HfC (Hf site)", "TaC (Ta site)", "Ta₂AlC (Al site)", "Ta₂C (Ta site)", "WC (W site)", "W₂C (W site)"], "about": "Calculated in the DFT code at 0 K, at r²SCAN's structures, which began from a learned potential's search. The other methods are single points. In compounds, activation energies were on average 51% off the measured ones, and 9 of 10 were too high. That misses our mark for the values."}, {"for": ["VC (V site)"], "about": "The other methods are single points. In compounds, activation energies were on average 51% off the measured ones, and 9 of 10 were too high. That misses our mark for the values."}], "members": [{"member": "TiC (Ti site)", "note": "A host atom's hop limits the path, and atoms can take wrong sites well under its top. Cycles with two host atoms on wrong sites weren't tried, so the barrier is an upper bound. Its own record lists a doubt.", "r²SCAN": 0.66, "PBEsol": 0.7, "RPBE": 0.69, "optB86b-vdW": 0.7}, {"member": "Ti₂AlC (Al site)", "note": "Its own record lists a doubt.", "r²SCAN": 0.28, "PBEsol": 0.33, "RPBE": 0.3, "optB86b-vdW": 0.28}, {"member": "VC (V site)"}, {"member": "V₂AlC (Al site)", "r²SCAN": -0.04, "PBEsol": -0.06, "RPBE": -0.06, "optB86b-vdW": -0.06}, {"member": "ZrC (Zr site)", "note": "Its own record lists a doubt.", "PBEsol": 1.29, "RPBE": 1.24, "optB86b-vdW": 1.2}, {"member": "NbC (Nb site)", "note": "Its own record lists a doubt.", "r²SCAN": 0.23, "PBEsol": 0.19, "RPBE": 0.2, "optB86b-vdW": 0.19}, {"member": "Mo₂C (Mo site)", "note": "Its own record lists a doubt.", "r²SCAN": 0.39, "PBEsol": 0.37, "RPBE": 0.36, "optB86b-vdW": 0.36}, {"member": "hexagonal MoC (Mo site)", "r²SCAN": 0.3, "PBEsol": 0.28, "RPBE": 0.29, "optB86b-vdW": 0.28}, {"member": "HfC (Hf site)", "note": "Its own record lists a doubt.", "PBEsol": 1.19, "RPBE": 1.13, "optB86b-vdW": 1.14}, {"member": "TaC (Ta site)", "r²SCAN": 0.25, "PBEsol": 0.23, "RPBE": 0.24, "optB86b-vdW": 0.23}, {"member": "Ta₂AlC (Al site)", "note": "Its own record lists a doubt.", "r²SCAN": 0.02, "PBEsol": -0.03, "RPBE": -0.06, "optB86b-vdW": -0.01}, {"member": "Ta₂C (Ta site)", "note": "Its own record lists a doubt.", "r²SCAN": 0.5, "PBEsol": 0.35, "RPBE": 0.42, "optB86b-vdW": 0.38}, {"member": "WC (W site)", "r²SCAN": 0.37, "PBEsol": 0.37, "RPBE": 0.36, "optB86b-vdW": 0.38}, {"member": "W₂C (W site)", "r²SCAN": 0.42, "PBEsol": 0.38, "RPBE": 0.37, "optB86b-vdW": 0.37}]}]}